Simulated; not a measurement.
{"formula": "RbInP2S7", "space_group": "C2", "property": "relaxed structure and formation energy", "method": {"name": "r²SCAN+rVV10", "program": "dft"}, "notes": ["The hull is built from a list of measured and predicted phases of these elements, in the same method. Most of those were relaxed by a learned potential and then loosely by DFT, which in a few left the potential's cell as it was.", "A label such as S1 counts that element's sites, in the structure's order.", "The formation energy is relative to bcc Rb, fcc In, black P (measured enthalpies usually start from red P or else from white P, which lies higher) and orthorhombic S₈.", "Our list of phases has no other structure of this formula, so none was compared.", "The gap in r²SCAN+rVV10 is typically 20 to 30% too narrow, by our tests."], "values": {"formation_energy_eV_per_atom": -0.658, "energy_above_hull_meV_per_atom": 0, "cohesive_energy_eV_per_atom": 3.58, "band_gap_eV": 2.48, "gap_is_direct": false, "least_direct_gap_eV": 2.5, "density_g_per_cm3": 2.93, "volume_Å3_per_atom": 25.1, "magnetic_order": "none", "dimensions_of_bonding": 3, "is_polar": true, "nearest_neighbours_Å": {"P–S": 2.01, "In–S": 2.6, "Rb–S": 3.43}, "neighbours": {"Rb": "10 S (8 at 3.43 to 3.59 and 2 at 4.04 Å) [2 more S at 4.26 Å]", "In": "6 S (2 at 2.60, 2 at 2.61 and 2 at 2.69 Å) [InS₆ octahedron, angles 77 to 106°]", "P": "4 S at 2.01 to 2.15 Å", "S1": "2 P at 2.15 Å (109° apart) and 2 Rb at 3.45 Å", "S2 and S4": "1 P at 2.01 to 2.02 Å, 1 In at 2.60 to 2.69 Å (P–S–In 85 to 111°) and 1 Rb at 3.43 to 3.59 Å", "S3": "1 P at 2.03 Å, 1 In at 2.61 Å (P–S–In 87°) and 2 Rb at 3.59 and 4.04 Å"}, "shortest_distances_of_other_pairs_Å": {"Rb–P": 4.22}, "lowest_mixture_of_other_formulas": [{"formula": "In4(P2S6)3", "space_group": "P2_1/c", "share_of_atoms": 0.424, "formation_energy_eV_per_atom": -0.495, "structure_is_from": "the Materials Project"}, {"formula": "Rb2InP2S7", "space_group": "C2/m", "share_of_atoms": 0.364, "formation_energy_eV_per_atom": -0.854, "structure_is_by_analogy": true}, {"formula": "Rb2P2S6", "space_group": "Immm", "share_of_atoms": 0.151, "formation_energy_eV_per_atom": -0.821, "structure_is_from": "the Materials Project"}, {"formula": "S", "share_of_atoms": 0.061}], "energy_above_that_mixture_meV_per_atom": -13}, "structure": {"cell": {"a": 8.785, "b": 9.953, "c": 6.374, "beta": 97.76}, "sites": [["Rb", "2a", 0, 0, 0], ["In", "2b", 0, 0.6007, 0.5], ["P", "4c", 0.197, 0.2599, 0.5889], ["S", "2b", 0, 0.1336, 0.5], ["S", "4c", 0.1394, 0.4218, 0.753], ["S", "4c", 0.1717, 0.6395, 0.2026], ["S", "4c", 0.1994, 0.7884, 0.6704]], "relaxed_in": "r²SCAN+rVV10", "before_relaxation": {"source": "a guess, made by putting other elements into another crystal's structure, and relaxing or resizing it with learned potentials", "space_group": "C2", "cell": {"a": 8.812, "b": 10.068, "c": 6.564, "beta": 97.71}, "sites": [["Rb", "2a", 0, 0, 0], ["In", "2b", 0, 0.6019, 0.5], ["P", "4c", 0.197, 0.2604, 0.5854], ["S", "2b", 0, 0.1366, 0.5], ["S", "4c", 0.1425, 0.4225, 0.7416], ["S", "4c", 0.1725, 0.6418, 0.2103], ["S", "4c", 0.1992, 0.7855, 0.6674]]}}, "notes_on_the_results": {"notes": ["DFT reaches this structure both by itself and after a learned potential has taken the relaxation's first steps. No distortion of lower symmetry was looked for, except any that an order of spins or orbitals brings, so the crystal may be unstable against one.", "Through its 6 S, In shares edges with 2 P, and corners with 2 P. Through its 4 S, P shares an edge with 1 In, and corners with 1 In and 1 P (P–S–P 109°). That count leaves out Rb.", "The relaxed crystal is itself among the listed phases, one built by analogy with a form of CsInP₂S₇.", "No moments survive from a start with parallel spins.", "The band gap is indirect, from Γ to a point near k = (0.18, 0, −0.21). At their nearest, the two edges' k-points lie 0.23 Å⁻¹ apart. The least direct gap lies at Γ. Here k is in the reciprocal axes of the conventional cell."], "on_the_method": {"known_error": "On compounds with a large volume per atom in our tests, it missed measured formation enthalpies by 0.06 eV per atom and volumes by 1.7% on average. Its competing phases and elements may have used any of our builds. Put on one zero, their energies agreed within 0.13 meV per atom in nine of ten, but about one magnetic run in fifty ended in another state."}}, "run_times": {"relaxation_and_ground_state": ["The learned potential PET-MAD, first guess at the structure, which DFT may not use (11 atoms): 14 s on 4 vCPUs (AMD EPYC).", "r²SCAN+rVV10 single point, 2 runs (11 atoms, 36 k-points, spin-polarised): 18 to 19 s each on 4 vCPUs (Intel Xeon).", "r²SCAN+rVV10 single point (11 atoms, 150 k-points): 16 s on 16 vCPUs (Intel Xeon).", "r²SCAN+rVV10 relaxation (11 atoms, 36 k-points, 8 steps): 10 s on 16 vCPUs (Intel Xeon).", "r²SCAN+rVV10 relaxation (11 atoms, 24 k-points, 6 steps): 12 s on 4 vCPUs (AMD EPYC).", "r²SCAN+rVV10 single point with band energies (11 atoms, 36 k-points, bands at 90 k-points): 13 s on 16 vCPUs (Intel Xeon).", "r²SCAN+rVV10 single point with band energies, 2 runs (11 atoms, 36 k-points): 11 s (bands at 11 k-points) and 14 s (bands at 26 k-points) on 4 vCPUs (Intel Xeon).", "Together these used 16 vCPU-minutes."]}}